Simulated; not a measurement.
{"formula": "WGe2", "space_group": "Pnma", "property": "surface energy and work function", "of": {"face": "(1 0 2)", "termination": "Ge, with Ge at 0.42 Å and Ge at 0.52 Å beneath it as cut"}, "method": {"name": "r²SCAN on a slab", "program": "dft", "known_error": "In our r²SCAN tests, work functions were 0.2 eV too low on average and up to 0.7 (37 faces of 16 crystals), and five elements' mean surface energies within 21% of measurement; compounds' are untested."}, "notes": ["The surface stress is rough: in our test on one face of a metal, it went from 0.8 to 1.9 N/m with the mesh and the thickness.", "The cut breaks 22.6 W–Ge (2.58 to 2.83 Å) and 11.3 Ge–Ge (2.53 to 2.70 Å) bonds per nm², for the two new faces together.", "The slab is bare and stoichiometric. A learned potential (PET-OMat) chose its cut and starting positions, from which r²SCAN relaxed it. A reconstruction may have been missed, and no other thickness was tried.", "The values leave out spin–orbit coupling."], "caution": "Some of these results are doubtful; see the notes after them.", "structure": {"cell": {"a": 6.377, "b": 3.466, "c": 8.538}, "sites": [["W", "4c", 0.2486, 0.25, 0.1706], ["Ge", "4c", 0.0645, 0.25, 0.8685], ["Ge", "4c", 0.1337, 0.25, 0.4598]], "relaxed_in": "r²SCAN", "starting_structure": "a calculated one from the Materials Project", "slab": {"atoms": 36, "thickness_A": 10.6, "surface_cell": {"a": 3.47, "b": 15.35, "gamma": 90.0}}}, "values": {"surface_energy_J_per_m2": 1.73, "work_function_eV": 4.5, "tensile_surface_stress_averaged_over_directions_N_per_m": 3.2, "outer_atoms_move_out_from_slab_middle_A": {"Ge": -0.33}}, "ground_state": {"method": "r²SCAN", "program": "dft", "energy_above_hull_meV_per_atom": 69, "magnetic_order": "none"}, "notes_on_the_results": {"notes": ["Relaxing forms new Ge–Ge bonds of 2.58 Å in place of severed ones.", "It moves Ge atoms by up to 1.9 Å, so the values are of a face that has rearranged, and may no longer end as it was cut.", "The remaining notes are on the crystal's structure and ground state.", "Learned potentials relaxed some other structures of this formula and put them higher, and DFT didn't calculate them, so one may still be lower."]}, "run_times": {"this_property": ["The learned potential PET-OMat, screening and relaxations of candidate slabs, 3 runs (at most 112 atoms): from 27 s (1 face) to 3.1 min (14 faces) on 16 vCPUs, summing to 4.0 min.", "r²SCAN relaxation in a fixed cell, 3 runs (cell with vacuum): from 1.8 min (24 atoms, 66 k-points, 4 steps) to 4.4 min (36 atoms, 33 k-points, 5 steps) on 16 vCPUs (AMD EPYC), summing to 8.4 min.", "r²SCAN single point, 6 runs: from 16 s (12 atoms, 1,152 k-points) to 90 s (36 atoms, 64 k-points, cell with vacuum) on 16 vCPUs (AMD EPYC), summing to 3.9 min.", "Together these used 4.4 vCPU-hours.", "These runs were for 3 cuts of its faces together."]}}